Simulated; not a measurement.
{"formula": "KTaWO6", "space_group": "Ima2", "property": "Bader charges", "method": {"name": "r²SCAN, with Bader's analysis of the density", "program": "our DFT code", "known_error": "In our tests on over 100 crystals, our DFT code's and VASP's mean charges of an element differed by 0.01 e in the median, and by about 0.3 e at most, in perchlorates, where our DFT code's match a calculation with all the electrons."}, "notes": ["Sites are numbered by element in the order of the structure's list, and are given only where an element's atoms differ by 0.05 e or more.", "A Bader charge is not an oxidation state: in a salt it's usually smaller, and in an alloy it also counts how the atoms share the space.", "Our own script averages the atoms' charges, and gives any maximum of the density on a bond between two like atoms of a non-metal or metalloid to those atoms.", "The values leave out spin–orbit coupling.", "The remaining notes are on the crystal's structure and ground state.", "In a wide-gap oxide of Ti, V, Nb, Ta, Mo or W, the gap in r²SCAN is typically 0 to 15% below the measured edge of absorption, by our tests."], "values": {"mean_charges_e": {"K": 0.91, "Ta": 3.07, "W": 3.15, "O": -1.19}, "charges_of_unlike_sites_e": {"O1": -1.27, "O2": -1.05, "O3": -1.2, "O4": -1.2}, "mean_basin_volumes_Å3": {"K": 21.9, "Ta": 8.9, "W": 9.0, "O": 15.3}}, "structure": {"cell": {"a": 7.33, "b": 10.117, "c": 7.619}, "sites": [["K", "4b", 0.25, 0.1652, 0], ["Ta", "4a", 0, 0, 0.3751], ["W", "4b", 0.25, 0.7413, 0.1554], ["O", "4b", 0.25, 0.0694, 0.3611], ["O", "4b", 0.25, 0.6774, 0.3699], ["O", "8c", 0.0691, 0.6293, 0.6852], ["O", "8c", 0.069, 0.6298, 0.051]], "relaxed_in": "r²SCAN", "starting_structure": "a calculated one from the Alexandria database"}, "ground_state": {"method": "r²SCAN", "program": "our DFT code", "energy_above_hull_meV_per_atom": 0, "magnetic_order": "none"}, "notes_on_the_results": {"notes": ["The basins leave out 7% of the cell, where the density is under 0.001 electrons per bohr³."]}, "run_times": {"this_property": ["Our DFT code, r²SCAN single point with Bader charges (18 atoms, 5×5×5 k-mesh): 62 s on 4 vCPUs (Intel Xeon)."]}}